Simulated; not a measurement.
{"formula": "La3AlO6", "space_group": "Cmc2_1", "property": "spontaneous polarisation and its reversal", "method": {"name": "r²SCAN, by the Berry phase along a path from a relaxed non-polar structure, at 0 K", "program": "The DFT code, with our own scripts for that structure, the path, the branch and the barrier", "known_error": "In our tests on 22 ferroelectric phases, the polarisation at 0 K was typically 28% from the one measured at finite temperature and usually too high, by half or more in all five with barriers under 5 meV per atom. At worst it was 6.6 times the measured one in SrBi₂Ta₂O₉ and 3.5 times in Sn₂P₂S₆, or 1.9 and 2.3 times other published values, which we took up only after seeing those misses. No measurement tests the barrier or the field."}, "notes": ["The polarisation is the change from the reference, a non-polar structure halfway to the reversed crystal, on the one branch that the Berry phase follows over 7 points of a path from there to the crystal, which are interpolated and not relaxed. It is the charge that this route carries, and one that moves other atoms, or turns whole molecules, can give another size or the opposite sign.", "The reference was relaxed with its symmetry held, and is given with its own axes, origin and order of sites.", "The ideal field comes from the path's steepest slope of the energy against the polarisation, with the whole crystal turning over at once. Real crystals switch at far lower fields, by moving the walls between domains, if they don't break down first.", "The remaining notes are on the crystal's structure and ground state.", "The gap in r²SCAN is typically 20 to 30% too narrow, by our tests."], "caution": "Some of these results are doubtful; see the notes after them.", "structure": {"cell": {"a": 9.367, "b": 11.781, "c": 5.637}, "sites": [["La", "4a", 0, 0.1062, 0], ["La", "8b", 0.1929, 0.3924, 0.0356], ["Al", "4a", 0, 0.307, 0.5763], ["O", "4a", 0, 0.2876, 0.2642], ["O", "4a", 0, 0.4487, 0.6876], ["O", "8b", 0.147, 0.2418, 0.7259], ["O", "8b", 0.159, 0.0107, 0.2714]], "relaxed_in": "r²SCAN", "starting_structure": "a calculated one from the Materials Project"}, "values": {"spontaneous_polarisation_μC_per_cm2": 26.8, "switching_barrier_upper_bound_meV_per_atom": 43.3, "polar_well_depth_upper_bound_meV_per_atom": 30.9, "ideal_switching_field_upper_bound_MV_per_cm": 49.0, "its_components_along_the_axes_μC_per_cm2": {"c": -26.8}, "quanta_between_branches_μC_per_cm2": {"c": 29.0}, "shifts_along_the_polarisation_Å": {"La1": 0.42, "La2": 0.22, "Al": -0.01, "O1": 0.39, "O2": -0.64, "O3": -0.18, "O4": 0.3}, "reference_band_gap_eV": 4.27, "reference_energy_above_the_crystal_meV_per_atom": 30.9, "reference_structure": {"space_group": "P2_1/m", "cell": {"a": 7.069, "b": 5.963, "c": 7.54, "beta": 104.93}, "sites": [["La", "2e", 0.0876, 0.25, 0.2611], ["La", "2e", 0.6226, 0.25, 0.9003], ["La", "2e", 0.6406, 0.25, 0.4191], ["Al", "2e", 0.1351, 0.25, 0.7833], ["O", "2e", 0.9785, 0.25, 0.9318], ["O", "2e", 0.9993, 0.25, 0.552], ["O", "4f", 0.2912, 0.0094, 0.8304], ["O", "4f", 0.3528, 0.0104, 0.3284]]}}, "ground_state": {"method": "r²SCAN", "program": "dft", "energy_above_hull_meV_per_atom": 22, "magnetic_order": "none"}, "notes_on_the_results": {"notes": ["The shifts of the crystal's sites run from the reference to the crystal, and are measured from the mean of the O atoms. The largest shift in any direction is 1.19 Å, of O.", "The path has a hump, 49% of the way from the crystal to the reference. It may be far smaller or absent on a better path, and another route could be easier. Without the hump, the barrier would be the reference's own height.", "The path has a gap at every point that was calculated.", "Of four possible references that were found, DFT was given only the one that a learned potential, PET-OMat, chose after relaxing each itself. No value here is the potential's."]}, "run_times": {"this_property": ["The learned potential PET-OMat, screening of polarisation-switching paths (20 atoms, 4 paths): 21 s on 4 vCPUs (Intel Xeon).", "r²SCAN relaxation, 2 runs (20 atoms): 6 s (36 k-points, 2 steps) and 54 s (32 k-points, 11 steps) on 16 vCPUs (AMD EPYC).", "r²SCAN single point (20 atoms, 150 k-points): 16 s on 16 vCPUs (Intel Xeon).", "r²SCAN single point with band energies, 3 runs (20 atoms, 36 k-points): from 7 s (bands at 30 k-points) to 20 s (bands at 52 k-points) on 16 vCPUs, summing to 45 s.", "r²SCAN single point with band energies (20 atoms, 36 k-points, bands at 10 k-points): 33 s on 4 vCPUs (Intel Xeon).", "r²SCAN single point with Berry-phase polarisation, 7 runs (20 atoms, 80 k-points): 70 s to 2.3 min each on 4 vCPUs, summing to 12 min.", "Together these used 84 vCPU-minutes."]}}